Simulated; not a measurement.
{"formula": "MnB", "space_group": "Pnma", "property": "relaxed structure and ground state", "method": {"name": "HSEsol", "program": "dft", "in_general": "The crystal is relaxed with density functional theory in a plane-wave PAW code, using HSEsol, a hybrid of PBEsol with a quarter of exact exchange at short range, with spin. DFT starts from a learned potential's guess (PET-MAD or PET-OMat) where that lies near the starting structure, and from the starting structure too where the guess goes far. A few collinear magnetic orders are tried wherever a moment survives, and the relaxation keeps the starting symmetry unless such an order lowers it. All this is at 0 K, for perfectly ordered crystals, without zero-point energy, spin–orbit coupling, a Hubbard U or long-range dispersion forces. Here r²SCAN relaxes each crystal first and searches its magnetic orders. HSEsol then relaxes it again on a coarser k-mesh, and its energy is corrected to the usual mesh by the change that r²SCAN shows between the two. In HSE06, where we tested it, that leaves an error of about 2 meV per atom in an insulator, and up to 20 in a metal. Where both functionals give a crystal no moments and a gap of over 0.15 eV, and r²SCAN shows that the coarser mesh displaces its structure, that is corrected in the same way.", "caveats": ["In a magnetic alloy or element, HSEsol has several states of the d orbitals, and one of lower symmetry may lie below this one. In our tests in HSE06 one did in four of eight such metals, by 0.04 to 0.21 eV per atom. Opposed spins can themselves lower the symmetry and reach such a state, so the difference between the two orders may be off by as much.", "HSEsol keeps HSE06's screening length, which HSE06's authors chose partly by its agreement with 13 solids' measured band gaps."]}, "notes": ["In a magnetic alloy or element, HSEsol has several states of the d orbitals, and one of lower symmetry may lie below this one. In our tests in HSE06 one did in four of eight such metals, by 0.04 to 0.21 eV per atom. Opposed spins can themselves lower the symmetry and reach such a state, so the difference between the two orders may be off by as much.", "HSEsol began from r²SCAN's result, and ran on a coarser k-mesh. Its energy is corrected to the usual mesh by the change that r²SCAN shows between the two, which in a metal leaves it uncertain by 5 to 20 meV per atom."], "values": {"volume_Å3_per_atom": 8.92, "density_g_per_cm3": 6.12, "formation_energy_eV_per_atom": -0.195, "band_gap_eV": 0.0, "magnetic_order": "ferromagnetic", "net_spin_moment_μB_per_formula_unit": 2.98, "largest_atomic_spin_moment_μB": 3.09}, "structure": {"cell": {"a": 5.764, "b": 2.926, "c": 4.229}, "sites": [["Mn", "4c", 0.1789, 0.25, 0.1208], ["B", "4c", 0.0333, 0.25, 0.6096]], "relaxed_in": "HSEsol", "starting_structure": "a measured one from the Crystallography Open Database", "before_relaxation": {"space_group": "Pnma", "cell": {"a": 5.563, "b": 2.977, "c": 4.147}, "sites": [["Mn", "4c", 0.1759, 0.25, 0.1208], ["B", "4c", 0.0341, 0.25, 0.6128]]}}, "measured": ["Measured at 300 K: a = 5.563 Å, b = 2.977 Å and c = 4.147 Å (Bocarsly et al., Chemistry of Materials, 2019; COD 4003013). The relaxed volume is 3.9% larger. In the measured cell, the relaxed fractional coordinates put every atom within 0.02 Å of its measured place."], "notes_on_the_results": {"notes": ["Relaxed MnB: space group Pnma, 8 atoms in the primitive cell, 8.92 Å³ per atom, 6.12 g/cm³", "Neighbours: Mn has 7 B at 2.21 to 2.32 Å and 8 Mn (4 at 2.70, 2 at 2.73 and 2 at 2.93 Å). B has 2 B at 1.77 Å (111° apart) and 7 Mn at 2.21 to 2.32 Å.", "Formation energy: −0.195 eV per atom, from antiferromagnetic δ-Mn (space group Im-3m, not its usual form) and α-rhombohedral B (space group R-3m).", "Magnetism: ferromagnetic, with a net moment of 2.98 μB per formula unit (μ₀M = 1.946 T). The moments within atomic spheres, whose radii are about 0.4 of each atom's shortest bond and so grow with it, are Mn 3.09, B −0.15 μB. r²SCAN searched the magnetic orders from 18 collinear starts, and its best with opposed spins was then relaxed in HSEsol too. In HSEsol that lies 76 meV per Mn above parallel spins, give or take 40 on these k-meshes. In r²SCAN itself, the best order with opposed spins lies 114 meV per Mn above parallel spins.", "r²SCAN had relaxed the crystal to 8.32 Å³ per atom.", "Band gap (HSEsol): none, so it is a metal."]}, "run_times": {"this_calculation": ["r²SCAN single point, 16 runs: from 6 s (8 atoms, 120 k-points, spin-polarised) to 13 s (8 atoms, 480 k-points, spin-polarised, light settings) on 4 vCPUs (AMD EPYC), summing to 2.6 min.", "r²SCAN single point, 14 runs (spin-polarised): from 4 s (16 atoms, 240 k-points, light settings) to 18 s (16 atoms, 648 k-points) on 16 vCPUs (AMD EPYC), summing to 1.8 min.", "r²SCAN relaxation, 5 runs (spin-polarised): from 8 s (8 atoms, 540 k-points, 6 steps) to 62 s (16 atoms, 324 k-points, 8 steps) on 16 vCPUs (AMD EPYC), summing to 1.9 min.", "HSEsol single point, 6 runs (spin-polarised): from 60 s (8 atoms, 216 k-points) to 5.5 min (16 atoms, 108 k-points) on 16 vCPUs (AMD EPYC), summing to 17 min.", "HSEsol relaxation, 2 runs (spin-polarised): 14 min (8 atoms, 216 k-points, 10 steps) and 17 min (16 atoms, 108 k-points, 7 steps) on 16 vCPUs.", "Together these used 14 vCPU-hours."]}}